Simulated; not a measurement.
{"formula": "SrAgVO4", "space_group": "P2_1/m", "property": "band gap under pressure", "method": {"name": "r²SCAN, from cells of slightly less and more volume with the shape and atoms relaxed, at 0 K", "program": "dft", "known_error": "In our tests of r²SCAN on nine mostly stiff crystals without moments, the gap's dE/d ln V was on average 1.0 eV from the measured one and its dE/dP 7 meV per GPa, though a soft crystal's error per GPa can be many times that."}, "notes": ["The remaining notes are on the crystal's structure and ground state.", "r²SCAN puts Cu's and Ag's filled d levels too high, so such a compound's gap is typically 0.8 to 1.5 eV too narrow, and can close."], "caution": "Some of these results are doubtful; see the notes after them.", "structure": {"cell": {"a": 5.577, "b": 5.825, "c": 7.035, "beta": 113.17}, "sites": [["Ag", "2e", 0.0953, 0.25, 0.4869], ["Sr", "2e", 0.2945, 0.25, 0.0609], ["V", "2e", 0.7223, 0.25, 0.6839], ["O", "2e", 0.4956, 0.25, 0.7967], ["O", "2e", 0.6076, 0.25, 0.4219], ["O", "4f", 0.0729, 0.5194, 0.2211]], "relaxed_in": "r²SCAN", "starting_structure": "a calculated one from the Alexandria database"}, "values": {"gap_slope_with_pressure_meV_per_GPa": 31.6, "gap_slope_with_log_volume_eV": -1.06, "least_direct_gap_slope_with_log_volume_eV": -1.06, "hydrostatic_bulk_modulus_GPa": 33.4}, "ground_state": {"method": "r²SCAN", "program": "dft", "energy_above_hull_meV_per_atom": 66, "band_gap_eV": 2.9, "magnetic_order": "none"}, "notes_on_the_results": {"notes": ["With 2% less and more volume (steps of 0.02 in ln V), and the shape and atoms relaxed, the pressure changes by +0.65 and −0.69 GPa, which is a bulk modulus of 33.4 GPa. Each 1% of volume changes a by 0.63%, b by 0.75% and c by −0.56%, and the angles too.", "The r²SCAN gap changes by +24 meV when squeezed and by −18 meV when stretched, so dE/d ln V is −1.06 eV and dE/dP is 31.6 meV per GPa.", "The gap stays direct, so the least direct gap has nearly the same slope.", "In this method a strain lowers the structure's energy, so it is mechanically unstable, and these results are for it with its symmetry kept."]}, "run_times": {"this_property": ["r²SCAN relaxation in a fixed cell, 9 runs (14 atoms, 192 k-points): from 11 s (2 steps) to 58 s (6 steps) on 16 vCPUs, summing to 4.4 min.", "r²SCAN single point with band energies, 2 runs (14 atoms, 48 k-points, bands at 52 k-points): 12 to 13 s each on 4 vCPUs (Intel Xeon).", "r²SCAN single point with band energies (14 atoms, 48 k-points, bands at 75 k-points): 7 s on 16 vCPUs (AMD EPYC).", "Together these used 74 vCPU-minutes."]}}